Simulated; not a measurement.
{"formula": "C8H2O4F4·2H2O", "space_group": "P2_1/c", "property": "effective masses", "method": {"name": "r²SCAN+rVV10 without spin–orbit coupling or phonons, as the bare bands' conductivity masses, averaged over each edge's carriers at 300 K", "program": "The DFT code and BoltzTraP2 26.3.1"}, "notes": ["A carrier's mass is the harmonic mean over directions.", "The distance to the next band is the least at one k-point, among the states within 0.1 eV of the edge.", "Values are capped at 50 mₑ. A heavier mass is only rough, and the interpolation's noise can make it far too light.", "Coordinates of k are in the reciprocal axes of the conventional cell.", "The remaining notes are on the crystal's structure and ground state.", "In a crystal of molecules, the gap in r²SCAN+rVV10 was typically 35 to 45% narrower than by G₀W₀ in our tests."], "caution": "The crystal's structure or ground state is in some doubt; see the notes after the results.", "values": {"electron_mass_mₑ": 6.2, "electron_masses_by_direction_mₑ": {"along c": 2.3, "along b": 35, "normal to the bc plane": "over 50"}, "electron_density_of_states_mass_mₑ": 12, "effective_density_of_conduction_states_at_300_K_per_cm3": 1.1e+21, "conduction_bottom_at": "near k = (0.28, 0, 0.43)", "distance_to_the_next_conduction_band_eV": 0.0, "hole_mass_mₑ": 6.0, "hole_masses_by_direction_mₑ": {"along b": 3.6, "along c": 4.4, "normal to the bc plane": "over 50"}, "hole_density_of_states_mass_mₑ": 6.6, "effective_density_of_valence_states_at_300_K_per_cm3": 4.3e+20, "valence_top_at": "Γ", "distance_to_the_next_valence_band_eV": 0.1}, "structure": {"cell": {"a": 8.795, "b": 8.168, "c": 6.436, "beta": 100.37}, "sites": [["C", "4e", 0.0317, 0.0631, 0.2012], ["C", "4e", 0.1207, 0.5212, 0.3817], ["C", "4e", 0.1492, 0.0407, 0.0869], ["C", "4e", 0.2484, 0.5352, 0.2586], ["H", "4e", 0.332, 0.6643, 0.0562], ["H", "4e", 0.4584, 0.2174, 0.9612], ["H", "4e", 0.4781, 0.1312, 0.6138], ["O", "4e", 0.2315, 0.6518, 0.1195], ["O", "4e", 0.3582, 0.06, 0.7896], ["O", "4e", 0.4661, 0.7065, 0.963], ["F", "4e", 0.0707, 0.1251, 0.3951], ["F", "4e", 0.2923, 0.0772, 0.1824]], "relaxed_in": "r²SCAN+rVV10", "starting_structure": "a measured one from the Crystallography Open Database"}, "ground_state": {"method": "r²SCAN+rVV10", "program": "dft", "energy_above_hull_meV_per_atom": 213, "magnetic_order": "none"}, "notes_on_the_results": {"notes": ["Electrons, whose edge lies at a point near k = (0.28, 0, 0.43): 2.30 mₑ along c, 35.3 along b and 60 normal to the bc plane, with a harmonic mean of 6.25. Their density-of-states mass, with all bands and valleys, is 12.5 mₑ. At the edge's own wavevector, the next band lies 0.06 eV higher. Among the states within 0.1 eV of the edge, that vertical distance falls to zero.", "Holes, whose edge lies at Γ: 3.60 mₑ along b, 4.43 along c and 1900 normal to the bc plane, with a harmonic mean of 5.95. Their density-of-states mass, with all bands and valleys, is 6.65 mₑ. At the edge's own wavevector, the next band lies 0.31 eV lower. Among the states within 0.1 eV of the edge, that vertical distance falls to about 0.10 eV.", "The remaining notes are on the crystal's structure and ground state.", "The crystal's relaxation moved far from the starting structure.", "Its volume ends 7% smaller and its cell's c ends 12% shorter than in the measured structure from which it began. The calculation leaves out thermal and zero-point expansion."], "on_the_method": {"known_error": "We have no test on crystals of molecules or on bands as narrow as its electrons' and holes', whose masses depend strongly on the functional, and whose real carriers often hop as small polarons."}}, "run_times": {"this_property": ["r²SCAN+rVV10 single point with band energies, 6 runs (48 atoms, 24 k-points): from 13 s (bands at 1 k-point) to 59 s (bands at 278 k-points) on 16 vCPUs, summing to 3.1 min.", "BoltzTraP2, band interpolation and Boltzmann transport (48 atoms, 4 bands, 536 irreducible k-points): 4 s on 4 vCPUs (AMD EPYC).", "Together these used 49 vCPU-minutes."]}}